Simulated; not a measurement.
{"formula": "ScTiSnN", "space_group": "P-3m1", "property": "band gap", "method": {"name": "HSE06, without phonons or spin–orbit coupling, but for the values that name the coupling", "program": "dft", "known_error": "In our tests HSE06 closed several narrow gaps, of up to 0.3 eV, and an optical one of 0.75 eV. A zero can also be false where the real crystal has a lower symmetry."}, "notes": ["The calculation keeps the crystal's symmetry, so it could miss a gap that needs orbitals or charges to order, or atoms to pair."], "structure": {"cell": {"a": 3.225, "c": 13.905}, "sites": [["Sc", "2d", "1/3", "2/3", 0.0862], ["Ti", "2d", "1/3", "2/3", 0.4267], ["Sn", "2d", "1/3", "2/3", 0.7387], ["N", "1a", 0, 0, 0], ["N", "1b", 0, 0, 0.5]], "relaxed_in": "r²SCAN", "starting_structure": "a calculated one from the Open Quantum Materials Database"}, "values": {"band_gap_eV": 0.0, "band_gap_with_spin_orbit_eV": 0.0}, "ground_state": {"method": "r²SCAN", "program": "dft", "energy_above_hull_meV_per_atom": 49, "band_gap_eV": 0.0, "band_gap_with_spin_orbit_eV": 0.0, "magnetic_order": "none"}, "notes_on_the_results": {"notes": ["When HSE06 is made self-consistent with spin–orbit coupling, there is still no gap."]}, "run_times": {"this_property": ["HSE06 single point with band energies (8 atoms, 144 k-points, bands at 8 k-points): 36 s on 16 vCPUs (AMD EPYC).", "HSE06 single point (8 atoms, 144 k-points): 13 s on 16 vCPUs (AMD EPYC).", "r²SCAN+SOC single point with band energies (8 atoms, 300 k-points, with a search for the band edges over many further k-points): 14 s on 16 vCPUs (AMD EPYC).", "HSE06+SOC single point with band energies (8 atoms, 144 k-points, bands at 3 k-points): 2.7 min on 16 vCPUs (AMD EPYC).", "Together these used 60 vCPU-minutes."]}}